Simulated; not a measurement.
{"formula": "Rb4NaZn3F12", "space_group": "Im-3m", "property": "relaxed structure and formation energy", "method": {"name": "r²SCAN", "program": "dft", "known_error": "On oxides and halides in our tests, it missed measured formation enthalpies by 0.07 eV per atom and volumes by 1% on average. Its competing phases and elements may have used any of our builds. Put on one zero, their energies agreed within 0.13 meV per atom in nine of ten, but about one magnetic run in fifty ended in another state."}, "notes": ["A learned potential took the relaxation's first steps, and DFT finished it. No distortion of lower symmetry was looked for, except any that an order of spins or orbitals brings, so the crystal may be unstable against one.", "The hull is built from a list of measured and predicted phases of these elements, in the same method. Most of those were relaxed by a learned potential and then loosely by DFT, which in a few left the potential's cell as it was.", "The states at the Fermi level are averaged over about 0.1 eV.", "A label such as F1 counts that element's sites, in the structure's order.", "The formation energy is relative to bcc Rb, bcc Na, hcp Zn and F₂ molecules.", "Our list of phases has no other structure of this formula, so none was compared.", "Without a U, r²SCAN can turn an insulating oxide or halide with moments into a metal.", "r²SCAN can give a metal moments that are too large, or that the real one lacks, and can choose the wrong order."], "caution": "Some of these results are doubtful; see the notes after them.", "values": {"formation_energy_eV_per_atom": -2.749, "energy_above_hull_meV_per_atom": 0, "cohesive_energy_eV_per_atom": 3.7, "band_gap_eV": 0.0, "states_at_fermi_level_per_eV_per_atom": 0.32, "unenhanced_sommerfeld_coefficient_mJ_per_K2_per_mol_of_atoms": 0.76, "density_g_per_cm3": 4.57, "volume_Å3_per_atom": 14.33, "magnetic_order": "ferromagnetic", "kind_of_order_is_decided_in_this_method": false, "net_moment_μB_per_formula_unit": 1.0, "dimensions_of_bonding": 3, "is_polar": false, "nearest_neighbours_Å": {"Zn–F": 1.9, "Na–F": 2.26, "Rb–F": 2.94}, "neighbours": {"Rb": "12 F at 2.94 Å [RbF₁₂ cuboctahedron]", "Na": "6 F at 2.26 Å [NaF₆ octahedron]", "Zn": "6 F (2 at 1.90 and 4 at 2.08 Å) [ZnF₆ octahedron]", "F1": "2 Zn at 2.08 Å (180° apart) and 4 Rb at 2.94 Å", "F2": "1 Zn at 1.90 Å, 1 Na at 2.26 Å and 4 Rb at 2.94 Å"}, "shortest_distances_of_other_pairs_Å": {"Rb–Na": 3.6, "Rb–Zn": 3.6}, "lowest_mixture_of_other_formulas": [{"formula": "Rb3NaZn2F9", "space_group": "P-3m1", "share_of_atoms": 0.75, "formation_energy_eV_per_atom": -2.711, "structure_is_from": "Alexandria"}, {"formula": "RbZnF3", "space_group": "Pm-3m", "share_of_atoms": 0.25, "formation_energy_eV_per_atom": -2.817, "structure_is_by_analogy": true}], "energy_above_that_mixture_meV_per_atom": -11}, "structure": {"cell": {"a": 8.307}, "sites": [["Rb", "8c", 0.25, 0.25, 0.25], ["Na", "2a", 0, 0, 0], ["Zn", "6b", 0, 0.5, 0.5], ["F", "12d", 0.25, 0, 0.5], ["F", "12e", 0.2715, 0, 0]], "relaxed_in": "r²SCAN", "before_relaxation": {"source": "a calculated one from the Alexandria database", "space_group": "Im-3m", "cell": {"a": 8.486}, "sites": [["Rb", "8c", 0.25, 0.25, 0.25], ["Na", "2a", 0, 0, 0], ["Zn", "6b", 0, 0.5, 0.5], ["F", "12d", 0.25, 0, 0.5], ["F", "12e", 0.2717, 0, 0]]}}, "notes_on_the_results": {"notes": ["A rougher run with slight opposed spins ended close enough in energy to parallel spins that those may not be the lowest, so the kind of order isn't decided.", "Through its 6 F, Na shares corners with 6 Zn. Through its 6 F, Zn shares corners with 2 Na and 4 Zn (Zn–F–Zn 180°). That count leaves out Rb.", "The relaxed crystal is itself among the listed phases, one from Alexandria.", "Its Fermi level lies about 0.2 eV below a gap of about 5.8 eV, with 1 hole between them for every 20 atoms. A functional without exact exchange, or a high symmetry, can spread out a carrier that the real crystal traps."]}, "run_times": {"relaxation_and_ground_state": ["The learned potential PET-MAD, first guess at the structure, which DFT may not use (20 atoms): 11 s on 4 vCPUs (Intel Xeon).", "r²SCAN single point, 7 runs: from 5 s (20 atoms, 4×4×4 k-mesh, light settings) to 33 s (40 atoms, 32 k-points, spin-polarised, light settings) on 4 vCPUs, summing to 2.0 min.", "r²SCAN single point, 2 runs (spin-polarised): 9 s (20 atoms, 7×7×7 k-mesh) and 9 s (40 atoms, 32 k-points, light settings) on 16 vCPUs (AMD EPYC).", "r²SCAN relaxation (20 atoms, 5×5×5 k-mesh, spin-polarised, 5 steps): 29 s on 16 vCPUs (Intel Xeon).", "r²SCAN single point with band energies, 2 runs (20 atoms, 7×7×7 k-mesh, spin-polarised): 7 s (bands at 11 k-points) and 13 s (bands at 47 k-points) on 16 vCPUs (AMD EPYC).", "Together these used 26 vCPU-minutes."]}}